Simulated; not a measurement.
{"formula": "Li2Sc2USe6", "space_group": "C2/m", "property": "altermagnetism and spin splitting", "method": {"name": "r²SCAN", "program": "dft", "known_error": "Its classing of a given order agreed with a second analysis for all 137 antiferromagnets in our tests, so it is as sure as the calculated order and structure."}, "notes": ["These values belong to the calculated collinear order, which may well not be the real one, and another order would have others.", "The values leave out spin–orbit coupling.", "The remaining notes are on the crystal's structure and ground state.", "A partly filled 5f shell has several states in r²SCAN, and a calculation can end in one that is up to 0.1 eV per atom above the lowest, with another gap and another ranking of the magnetic orders.", "The moments on uranium are the spins alone, without the orbital moment, which opposes the spin and is usually as large or larger. The real moments on uranium, and their order, may be quite different, or they may vanish.", "r²SCAN puts the filled 5f levels of uranium too high and the empty ones too low, so the real gap may be much wider than r²SCAN's.", "r²SCAN can choose the wrong magnetic order, or give one to a crystal that really has none."], "caution": "The crystal's structure or ground state is in some doubt; see the notes after the results.", "structure": {"cell": {"a": 6.822, "b": 11.926, "c": 6.826, "beta": 109.56}, "sites": [["Li", "4g", 0, 0.1678, 0], ["Sc", "4h", 0, 0.3332, 0.5], ["U", "2c", 0, 0, 0.5], ["Se", "4i", 0.2622, 0, 0.2586], ["Se", "8j", 0.2494, 0.1743, 0.7407]], "relaxed_in": "r²SCAN", "starting_structure": "a calculated one from the Alexandria database"}, "values": {"is_altermagnet": false, "largest_spin_moment_within_a_sphere_μB": 1.98}, "ground_state": {"method": "r²SCAN", "program": "dft", "energy_above_hull_meV_per_atom": 21, "magnetic_order": "antiferromagnetic"}, "notes_on_the_results": {"notes": ["In the calculated order, spins are opposed in all of the U–U pairs at 6.82 Å and in half at 6.87 Å. The real crystal's pattern can be another.", "It isn't an altermagnet, since a translation takes one spin's atoms to the other's, which makes the two spins' bands the same at every k-point. None of the orders that were searched is one.", "The remaining notes are on the crystal's structure and ground state.", "In its magnetic order, a distortion strains the crystal by up to 0.3%, which is averaged out in the structure that is given."]}}